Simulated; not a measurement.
{"formula": "Y6SnSb5", "space_group": "C2/m", "property": "relaxed structure and formation energy", "method": {"name": "r²SCAN+rVV10", "program": "dft"}, "notes": ["A learned potential took the relaxation's first steps, and DFT finished it. No distortion of lower symmetry was looked for, except any that an order of spins or orbitals brings, so the crystal may be unstable against one.", "The values with spin–orbit coupling rest on a further run, with no atom moved. All the others leave it out.", "The hull is built from a list of measured and predicted phases of these elements, in the same method. Most of those were relaxed by a learned potential and then loosely by DFT, which in a few left the potential's cell as it was.", "In our tests the cohesive energies of 22 transition metals missed by 0.4 eV per atom on average, and a compound carries its elements' errors in proportion.", "The states at the Fermi level are averaged over about 0.1 eV.", "A label such as Y1 counts that element's sites, in the structure's order.", "The formation energy is relative to hcp Y (ferromagnetic in r²SCAN+rVV10, unlike the real metal; the moments lower that metal by about 40 meV per Y atom), grey Sn and rhombohedral Sb.", "Our list of phases has no other structure of this formula, so none was compared."], "structure": {"cell": {"a": 7.574, "b": 13.128, "c": 7.573, "beta": 109.47}, "sites": [["Y", "4i", 0.25, 0, 0.7499], ["Y", "8j", 0.2502, 0.3333, 0.7507], ["Sn", "2a", 0, 0, 0], ["Sb", "2d", 0, 0.5, 0.5], ["Sb", "4g", 0, 0.3335, 0], ["Sb", "4h", 0, 0.1672, 0.5]], "relaxed_in": "r²SCAN+rVV10", "before_relaxation": {"source": "a calculated one from the Alexandria database", "space_group": "C2/m", "cell": {"a": 7.602, "b": 13.193, "c": 7.609, "beta": 109.54}, "sites": [["Y", "4i", 0.2506, 0, 0.7496], ["Y", "8j", 0.2498, 0.3328, 0.7504], ["Sn", "2a", 0, 0, 0], ["Sb", "2d", 0, 0.5, 0.5], ["Sb", "4g", 0, 0.3335, 0], ["Sb", "4h", 0, 0.1671, 0.5]]}}, "values": {"formation_energy_eV_per_atom": -1.272, "energy_above_hull_meV_per_atom": 47, "cohesive_energy_eV_per_atom": 4.9, "band_gap_eV": 0.0, "states_at_fermi_level_per_eV_per_atom": 0.27, "unenhanced_sommerfeld_coefficient_mJ_per_K2_per_mol_of_atoms": 0.63, "density_g_per_cm3": 5.9, "volume_Å3_per_atom": 29.58, "magnetic_order": "none", "formation_energy_with_spin_orbit_eV_per_atom": -1.278, "band_gap_with_spin_orbit_eV": 0.0, "states_at_fermi_level_with_spin_orbit_per_eV_per_atom": 0.27, "dimensions_of_bonding": 3, "is_polar": false, "nearest_neighbours_Å": {"Y–Sb": 3.09, "Y–Sn": 3.09}, "neighbours": {"Y1": "5 Sb (3 at 3.09 and 2 at 3.10 Å) and 1 Sn at 3.09 Å", "Y2": "5 Sb (4 at 3.09 and 1 at 3.10 Å) and 1 Sn at 3.09 Å", "Sn": "6 Y at 3.09 Å [octahedron]", "Sb1": "6 Y (2 at 3.09 and 4 at 3.10 Å) [octahedron]", "Sb2": "6 Y at 3.09 Å [octahedron]", "Sb3": "6 Y (4 at 3.09 and 2 at 3.10 Å) [octahedron]"}, "lowest_mixture_of_other_formulas": [{"formula": "YSb", "space_group": "Fm-3m", "share_of_atoms": 0.833, "formation_energy_eV_per_atom": -1.405, "structure_is_from": "the Materials Project"}, {"formula": "YSn", "space_group": "Cmcm", "share_of_atoms": 0.167, "formation_energy_eV_per_atom": -0.891, "structure_is_by_analogy": true}], "energy_above_that_mixture_meV_per_atom": 47}, "notes_on_the_results": {"notes": ["No lower state came from starting with parallel spins."], "on_the_method": {"known_error": "On compounds with a large volume per atom in our tests, it missed measured formation enthalpies by 0.06 eV per atom and volumes by 1.7% on average. Its competing phases and elements may have used any of our builds. Put on one zero, their energies agreed within 0.13 meV per atom in nine of ten, but about one magnetic run in fifty ended in another state."}}, "run_times": {"relaxation_and_ground_state": ["The learned potential PET-MAD, first guess at the structure, which DFT may not use (12 atoms): 10 s on 4 vCPUs (Intel Xeon).", "r²SCAN+rVV10 single point (12 atoms, 3×3×3 k-mesh, spin-polarised): 17 s on 4 vCPUs (AMD EPYC).", "r²SCAN+rVV10 single point, 4 runs (12 atoms): from 6 s (96 k-points, light settings) to 18 s (96 k-points, spin-polarised, light settings) on 16 vCPUs, summing to 48 s.", "r²SCAN+rVV10 relaxation (12 atoms, 5×5×5 k-mesh, 4 steps): 18 s on 16 vCPUs (AMD EPYC).", "r²SCAN+rVV10 single point with band energies (12 atoms, 135 k-points, bands at 189 k-points): 22 s on 16 vCPUs (AMD EPYC).", "r²SCAN+rVV10 single point with density of states (12 atoms, 4×4×4 k-mesh, 8×8×8 k-mesh for the density of states): 14 s on 16 vCPUs (AMD EPYC).", "r²SCAN+rVV10+SOC single point with density of states (12 atoms, 4×4×4 k-mesh, 8×8×8 k-mesh for the density of states): 57 s on 16 vCPUs (AMD EPYC).", "Together these used 44 vCPU-minutes."]}}